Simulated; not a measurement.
{"step": "RhCl3* → RhCl2* + Cl*", "covered_by": "Rh*, 16 in the cell, or 15.8 a nm²", "face": "RhAl(110)", "about": "Part of a network of reactions for the thermal atomic layer deposition of RhAl on itself. The slab was cut from the crystal at rev-vdW-DF2's lattice (a = 2.990 Å), and is 6.4 Å thick, with its lowest 50% of atoms held and Al and Rh outermost. In rev-vdW-DF2 it had the lowest surface energy of 8 endings of 5 low-index faces that aren't polar, each in its smallest cell, at chemical potentials midway between those of the film's equilibria with its two neighbouring solids. In rev-vdW-DF2's tests of this slab with Cl, CO and an adatom, a finer k-mesh than the energies' moved an energy of adsorption by up to 0.04 eV (2.3%), a wider cell (where the site was the same) by 0.009 eV (0.5%), and more held layers by 0.06 eV (3.7%), where the percentages are of those energies' mean size.", "method": "Plane-wave PAW DFT in our DFT code. rev-vdW-DF2 made the structures and vibrations, from starts that learned potentials proposed, and r²SCAN+rVV10, optB88-vdW and RPBE are single points on those structures. optB88-vdW is close kin to rev-vdW-DF2, so their agreement shows little. RPBE has no dispersion, so it binds large fragments too weakly, to the slab and to each other. A star marks what is adsorbed. Energies are electronic, with no zero-point energy unless they say so. PET-MAD ran with D3 dispersion. The slab is Al32Rh32, with its lowest 32 atoms held, in a cell of 1.01 nm² by 25 Å, with a dipole correction. Its k-mesh is 2×2 shifted for structures and 3×3 for energies, which are extrapolated from a Gaussian smearing of 0.2 eV. Each energy had a search for lower electronic states. rev-vdW-DF2's also tested for a magnet, and the other methods have spin only where it found one. In a bond or a structure the slab's atoms are marked (s) and the layer's (l), and z is from the slab's highest atom under the layer alone. Atoms count as bonded within 1.22 times the sum of their covalent radii plus 0.1 Å, and hollows of different stacking aren't told apart. Wavenumbers are with the slab held still, so by the reduced mass the stretch of a bond to one of its atoms is too low, by up to about half where that atom is much the lighter. The layer is held still too, so the stretch of a heavy atom's bond to one of its light atoms can be several times too low. The layer serves as the surface. Its atoms stay near their places in the lowest arrangement found in which all touch the slab, and none of the slab's moves by over about 1.8 Å. Each energy is taken against that layer alone. Whatever the equation names is added to the whole layer. Whether such a layer would form, or last at a process's temperature, isn't tested here. Each reactant and product is at its lowest found, in a cell of its own with the whole layer.", "the_layer_alone_in_rev-vdW-DF2": {"copies_by_their_bonds": {"Rh to 1 Al and 2 Rh": 6, "Rh to 2 Al and 1 Rh": 6, "Rh to 2 Al and 2 Rh": 4}, "contacts_of_bonding_length_between_copies": {"Rh–Rh": 44}}, "search": "The learned potential PET-MAD began 18 scans and 40 guesses with the bonds half made, and refined the lowest. DFT tried 3 of its lowest paths, and a lower one may exist. Moves between sites are taken to be faster than the step.", "known_errors": ["Against 15 barriers of small molecules on Ru, Rh, Ir and NiAl, derived from measurements (three are those of functionals that match molecular beams, one of them RPBE), the mean absolute error was 0.41 eV (46% of the mean size) in rev-vdW-DF2, 0.50 (55%) in r²SCAN+rVV10, 0.35 (39%) in optB88-vdW and 0.16 (18%) in RPBE. On average rev-vdW-DF2 put the 7 from the gas 0.56 eV (77%) too low, the 5 splittings on the surface 0.29 eV (31%) too low and the 3 recombinations 0.28 eV (22%) too high. In rev-vdW-DF2, 29 differences between them of over 0.2 eV (0.87 on average) were 58% off, and 86% had the right sign. So rev-vdW-DF2 missed our pass mark (0.2 eV and 25%, with differences under 50% off and 85% right in sign). RPBE met it. Trends between faces are barely tested. No measured case had a halogen, a precursor or a large ligand, or was on Mo or a silicide.", "In all 26 whole reactions that were checked against tabulated enthalpies (of metal halides, carbonyls and RuO₄), all four methods put the way from the gaseous precursor to the film too far uphill, by a mean 1.6 to 1.9 eV a molecule (47% to 57% of the mean size). Their spread doesn't show this error, and how it's shared among the steps is unknown.", "That check is of clean faces. Among spectators only two values were checked, water's binding among O on Ru and CO's barrier to burning among O on Rh (with 0.44 of a layer, against the measured 0.5), and the mean absolute error was 0.18 eV (20% of the mean size) in rev-vdW-DF2, 0.33 (37%) in r²SCAN+rVV10, 0.18 (21%) in optB88-vdW and 0.27 (30%) in RPBE. These are too few for a pass.", "A lower arrangement may exist. A fragment that is no step's reactant has seldom had such a start.", "Of 161 random states and tops on covered faces, a search twice as long from another seed found one lower by over 0.1 eV for 29 (18%), by 1.12 eV at most, and only a higher one for 25. It found one for 1 of the 2 that had none.", "In 14 random cases with no spin in the narrower cells, VASP's r²SCAN+rVV10 gave the saddles' heights over their two ends within 0.008 eV of this program's on average (1.0% of their mean size), and 0.04 eV at worst."], "outcome": "The top is a saddle that was converged on DFT's forces, with a negative curvature along its mode. DFT relaxations from its two sides gave the structures before and after it. Those could stop at 0.05 eV/Å, so either may be a shelf and no true minimum.", "top_above_the_reactants_eV": {"covered": {"rev-vdW-DF2": 0.2, "r²SCAN+rVV10": 0.25, "optB88-vdW": 0.19, "RPBE": 0.09, "range": "0.16 eV, 88% of their mean size (0.06 eV without RPBE)"}}, "top_above_the_free_molecule_eV": {"covered": {"rev-vdW-DF2": -5.08, "r²SCAN+rVV10": -5.45, "optB88-vdW": -5.08, "RPBE": -3.37, "range": "2.08 eV, 44% of their mean size (0.37 eV without RPBE)", "signs": "agree"}, "clean": {"rev-vdW-DF2": -4.56, "r²SCAN+rVV10": -4.73, "optB88-vdW": -4.54, "RPBE": -2.96}}, "rise_of_the_top_from_the_clean_face_eV": {"rev-vdW-DF2": -0.51, "r²SCAN+rVV10": -0.72, "optB88-vdW": -0.53, "RPBE": -0.41, "range": "0.31 eV, 57% of their mean size (0.21 eV without RPBE)", "signs": "agree"}, "rates": {"about": "By transition-state theory, at kT/h over the highest in free energy of the top and the two sides, with no tunnelling, diffusion or count of equivalent paths. Where two fragments meet, a constant is per site, and is to be multiplied by both coverages. The adsorbate's atoms vibrate harmonically on a rigid slab, with imaginary modes and those under 50 cm⁻¹ raised to that, which understates the entropy of what is loosely bound. They leave out the layer's own vibrations and the entropy of its arrangements. The products apart have no energy here, so no rise to them is counted.", "°C": [200, 300, 400], "forward": {"rev-vdW-DF2_zero_point_change_to_the_top_eV": -0.01, "rev-vdW-DF2_prefactor_over_the_top_at_300_°C_per_s": "6.2e+12", "log10_rate_constant_per_s": {"rev-vdW-DF2": [10.7, 11.1, 11.3], "r²SCAN+rVV10": [10.2, 10.7, 11.0], "optB88-vdW": [10.9, 11.2, 11.5], "RPBE": [11.9, 12.1, 12.2], "range": [1.7, 1.4, 1.2], "range_without_RPBE": [0.7, 0.5, 0.5]}}, "from_the_gas": {"about": "Of an ideal gas that is trapped at every collision, and then either leaves or takes this step, on 15 sites a nm².", "collisions_per_site_and_s_at_10_Pa": [5600.0, 5100.0, 4700.0], "log10_chance_per_collision": {"rev-vdW-DF2": [0.0, 0.0, 0.0], "r²SCAN+rVV10": [0.0, 0.0, 0.0], "optB88-vdW": [0.0, 0.0, 0.0], "RPBE": [0.0, 0.0, 0.0], "range": [0.0, 0.0, 0.0], "range_without_RPBE": [0.0, 0.0, 0.0]}}}, "in_rev-vdW-DF2": {"apart": {"RhCl3*": "Rh to 3 Rh; Cl to 1 Rh (×2); Cl to 2 Rh"}, "along_the_path": {"before": {"eV_against_the_top_on_the_structures_mesh": -0.08, "parting_Rh1–Cl2_Å": 2.58, "bonded": "Rh to 3 Rh; Cl to 1 Rh (×2); Cl to 2 Rh"}, "top": {"eV_against_the_top_on_the_structures_mesh": 0.0, "parting_Rh1–Cl2_Å": 3.26, "bonded": "Rh to 3 Rh; Cl to 1 Rh (×2); Cl to 2 Rh"}, "after": {"eV_against_the_top_on_the_structures_mesh": -0.26, "parting_Rh1–Cl2_Å": 4.73, "bonded": "Rh to 3 Rh; Cl to 2 Rh (×2); Cl to 1 Rh"}}, "at_the_top": {"bonds_to_the_slab_Å": {"Rh1–Rh(l)": [2.42, 2.59, 2.97], "Cl2–Rh(l)": [2.26], "Cl3–Rh(l)": [2.34], "Cl4–Rh(l)": [2.38, 2.6]}, "own_bonds_Å": {"Rh1–Cl3": 2.29, "Rh1–Cl4": 2.32}, "bader_charge_e": -0.81, "bader_charges_e": {"Rh1": 0.35, "Cl2": -0.41, "Cl3": -0.37, "Cl4": -0.37}, "work_function_eV": {"the_layer_alone": 5.35, "with_it": 5.49}, "wavenumbers_cm-1": "45i 42 52 66 90 123 169 205 218 260 281 299", "structure_Å": "Rh1 0.00 0.00 4.07; Cl2 -1.66 2.79 4.37; Cl3 2.20 0.47 4.48; Cl4 -2.18 -0.80 4.19; Rh(l) 0.26 -1.45 2.14; Rh(l) 2.13 0.83 2.17; Rh(l) -0.72 1.02 1.80; Rh(l) -1.39 3.55 2.26; Rh(l) -2.10 -2.41 2.15; Rh(l) -3.12 0.01 2.16"}}, "doubts": ["Some of these results are doubtful; see the notes after them."], "notes_on_the_results": {"doubts": ["RhCl3* moves an atom of the slab or the layer by 1.55 Å, so it doesn't simply lie on the face as that was cut.", "On PET-MAD 84 of 112 starts of RhCl3* broke up, so it may split as it lands. Its state is only the lowest that stayed whole.", "The top moves an atom of the slab or the layer by 0.89 Å, so it doesn't simply lie on the face as that was cut."]}, "run_times": ["a search for a fragment's layers with the learned potential PET-MAD (88 atoms): 1,387 s on 16 vCPUs (AMD EPYC).", "anneals by molecular dynamics, and relaxations with a learned potential, and not DFT (80 atoms): 131 s on one shared H100.", "relaxations with a learned potential, and not DFT (80 atoms): 2 s on one shared H100.", "rev-vdW-DF2 relaxation of a slab in our DFT code, 5 runs (80 atoms): 70 to 222 s each on 16 vCPUs (AMD EPYC, Intel Xeon).", "rev-vdW-DF2 single point on a slab in our DFT code, with a search for lower electronic states, 4 runs (80 to 84 atoms): 24 to 343 s each on 16 vCPUs (AMD EPYC, Intel Xeon).", "a search for a fragment's poses with the learned potential PET-MAD (84 atoms): 1,020 s on 16 vCPUs (Intel Xeon).", "a search for a step's saddles with the learned potential PET-MAD (84 atoms): 411 s on 16 vCPUs (AMD EPYC).", "rev-vdW-DF2 search for a saddle and its ends in our DFT code, with the learned potential PET-MAD choosing the steps (84 atoms): 780 s on 16 vCPUs (AMD EPYC).", "r²SCAN+rVV10 single point on a slab in our DFT code, with a search for lower electronic states, 2 runs (80 to 84 atoms): 124 to 136 s each on 16 vCPUs (AMD EPYC, Intel Xeon).", "optB88-vdW single point on a slab in our DFT code, with a search for lower electronic states, 2 runs (80 to 84 atoms): 48 s each on 16 vCPUs (AMD EPYC, Intel Xeon).", "RPBE single point on a slab in our DFT code, with a search for lower electronic states, 2 runs (80 to 84 atoms): 63 to 73 s each on 16 vCPUs (AMD EPYC, Intel Xeon).", "rev-vdW-DF2 force constants of an adsorbate by finite differences in our DFT code (84 atoms): 374 s on 16 vCPUs (Intel Xeon)."]}